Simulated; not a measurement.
{"formula": "Mg6PdZn", "space_group": "I4/mmm", "property": "Bader charges", "method": {"name": "r²SCAN, with Bader's analysis of the density", "program": "our DFT code", "known_error": "In our tests on over 100 crystals, our DFT code's and VASP's mean charges of an element differed by 0.01 e in the median, and by about 0.3 e at most, in perchlorates, where our DFT code's match a calculation with all the electrons."}, "notes": ["Sites are numbered by element in the order of the structure's list, and are given only where an element's atoms differ by 0.05 e or more.", "A Bader charge is not an oxidation state: in a salt it's usually smaller, and in an alloy it also counts how the atoms share the space.", "Our own script averages the atoms' charges, and gives any maximum of the density on a bond between two like atoms of a non-metal or metalloid to those atoms.", "Electrons between the atoms, as in an electride, count as an atom's unless the density has a maximum there."], "values": {"mean_charges_e": {"Mg": 0.82, "Pd": -3.15, "Zn": -1.8}, "charges_of_unlike_sites_e": {"Mg1": -0.29, "Mg2": 1.38}, "mean_basin_volumes_Å3": {"Mg": 13.8, "Pd": 41.1, "Zn": 30.6}}, "structure": {"cell": {"a": 4.605, "c": 14.546}, "sites": [["Mg", "4e", 0, 0, 0.2474], ["Mg", "8g", 0, 0.5, 0.1057], ["Pd", "2a", 0, 0, 0], ["Zn", "2b", 0, 0, 0.5]], "relaxed_in": "r²SCAN", "starting_structure": "a calculated one from the Alexandria database"}, "ground_state": {"method": "r²SCAN", "program": "our DFT code", "energy_above_hull_meV_per_atom": 36, "magnetic_order": "none"}, "run_times": {"this_property": ["Our DFT code, r²SCAN single point with Bader charges (8 atoms, 576 k-points): 20 s on 4 vCPUs (AMD EPYC)."]}}